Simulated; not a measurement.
{"formula": "Ba2Pd3Au", "space_group": "R-3m", "property": "relaxed structure and formation energy", "method": {"name": "r²SCAN", "program": "dft", "known_error": "On alloys and other crystals with few anions or none in our tests, it missed measured formation enthalpies by 0.05 eV per atom and volumes by 1.5% on average. Its competing phases and elements may have used any of our builds. Put on one zero, their energies agreed within 0.13 meV per atom in nine of ten, but about one magnetic run in fifty ended in another state."}, "notes": ["A learned potential took the relaxation's first steps, and DFT finished it. No distortion of lower symmetry was looked for, except any that an order of spins or orbitals brings, so the crystal may be unstable against one.", "The values with spin–orbit coupling rest on a further run, with no atom moved. All the others leave it out.", "The hull is built from a list of measured and predicted phases of these elements, in the same method. Most of those were relaxed by a learned potential and then loosely by DFT, which in a few left the potential's cell as it was.", "In our tests the cohesive energies of 22 transition metals missed by 0.4 eV per atom on average, and a compound carries its elements' errors in proportion.", "The states at the Fermi level are averaged over about 0.1 eV.", "The formation energy is relative to bcc Ba, fcc Pd (ferromagnetic in r²SCAN, unlike the real metal; the moments lower that metal by about 10 meV per Pd atom) and fcc Au.", "Our list of phases has no other structure of this formula, so none was compared."], "structure": {"cell": {"a": 5.794, "c": 13.774}, "sites": [["Ba", "6c", 0, 0, 0.3745], ["Pd", "9d", 0.5, 0, 0.5], ["Au", "3a", 0, 0, 0]], "relaxed_in": "r²SCAN", "before_relaxation": {"source": "a calculated one from the Alexandria database", "space_group": "R-3m", "cell": {"a": 5.862, "c": 13.964}, "sites": [["Ba", "6c", 0, 0, 0.3747], ["Pd", "9d", 0.5, 0, 0.5], ["Au", "3a", 0, 0, 0]]}}, "values": {"formation_energy_eV_per_atom": -0.65, "energy_above_hull_meV_per_atom": 40, "cohesive_energy_eV_per_atom": 3.95, "band_gap_eV": 0.0, "states_at_fermi_level_per_eV_per_atom": 0.57, "unenhanced_sommerfeld_coefficient_mJ_per_K2_per_mol_of_atoms": 1.34, "density_g_per_cm3": 9.84, "volume_Å3_per_atom": 22.24, "magnetic_order": "none", "formation_energy_with_spin_orbit_eV_per_atom": -0.652, "band_gap_with_spin_orbit_eV": 0.0, "states_at_fermi_level_with_spin_orbit_per_eV_per_atom": 0.58, "dimensions_of_bonding": 3, "is_polar": false, "nearest_neighbours_Å": {"Pd–Au": 2.84, "Ba–Pd": 3.32}, "neighbours": {"Ba": "9 Pd (3 at 3.32 and 6 at 3.37 Å), 3 Au at 3.39 Å and 4 Ba (1 at 3.46 and 3 at 3.53 Å)", "Pd": "2 Au at 2.84 Å, 4 Pd at 2.90 Å and 6 Ba (2 at 3.32 and 4 at 3.37 Å) [icosahedron]", "Au": "6 Pd at 2.84 Å and 6 Ba at 3.39 Å [icosahedron]"}, "lowest_mixture_of_other_formulas": [{"formula": "BaPd2", "space_group": "Fd-3m", "share_of_atoms": 0.75, "formation_energy_eV_per_atom": -0.648, "structure_is_from": "the Materials Project"}, {"formula": "BaAu2", "space_group": "P6/mmm", "share_of_atoms": 0.25, "formation_energy_eV_per_atom": -0.816, "structure_is_from": "the Materials Project"}], "energy_above_that_mixture_meV_per_atom": 40}, "notes_on_the_results": {"notes": ["No lower state came from starting with parallel or opposed spins."]}, "run_times": {"relaxation_and_ground_state": ["The learned potential PET-MAD, first guess at the structure, which DFT may not use (6 atoms): 10 s on 4 vCPUs (AMD EPYC).", "r²SCAN single point, 9 runs: from 7 s (6 atoms, 4×4×4 k-mesh, spin-polarised) to 18 s (12 atoms, 108 k-points, spin-polarised, light settings) on 4 vCPUs (AMD EPYC), summing to 98 s.", "r²SCAN single point, 2 runs (12 atoms, 108 k-points, spin-polarised, light settings): 10 s each on 16 vCPUs (AMD EPYC).", "r²SCAN relaxation (6 atoms, 7×7×7 k-mesh, 4 steps): 14 s on 4 vCPUs (AMD EPYC).", "r²SCAN relaxation (6 atoms, 9×9×9 k-mesh, 4 steps): 8 s on 16 vCPUs (AMD EPYC).", "r²SCAN single point with band energies (6 atoms, 7×7×7 k-mesh, bands at 189 k-points): 25 s on 4 vCPUs (AMD EPYC).", "r²SCAN single point with density of states (6 atoms, 5×5×5 k-mesh, 10×10×10 k-mesh for the density of states): 14 s on 4 vCPUs (AMD EPYC).", "r²SCAN+SOC single point with density of states (6 atoms, 5×5×5 k-mesh, 10×10×10 k-mesh for the density of states): 12 s on 16 vCPUs (AMD EPYC).", "Together these used 21 vCPU-minutes."]}}